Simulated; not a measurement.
{"film": "CuAl2", "face": "θ-CuAl₂(101)", "precursor": "Cu(dmap)2", "co_reactants": ["Al(CH3)3"], "abbreviations": {"Hdmap": "1-dimethylamino-2-propanol, C5H13NO", "dmap": "1-dimethylamino-2-propoxide, C5H12NO"}, "about": "A calculated cycle of thermal atomic layer deposition (ALD), in growth on one face of the film itself, so it says nothing of nucleation on another material. Its values are calculated, and use a measurement only where they say so. The precursor and the process may never have been tried, and volatility wasn't calculated. * marks an adsorbed species, (g) a gas and (s) a solid. Formulas show which atoms are joined, and no multiple bonds.", "caveat": "In rev-vdW-DF2's tests of this slab with Cl, CO and an adatom, a finer k-mesh than the energies' moved an energy of adsorption by up to 0.03 eV (2.5%), a wider cell (where the site was the same) by 0.01 eV (1.1%), and more held layers by 0.11 eV (10.4%), where the percentages are of those energies' mean size. By rev-vdW-DF2's static energies this ending would take up more Al even at the film's Al-poor limit, so a lone fragment here binds to a face that would probably be partly covered. The film is taken to be this form of the crystal, though it may grow in another, or be amorphous.", "series": ["Thermal ALD on θ-CuAl₂(101) with Al(CH3)3, in which the metal's precursor changes", "Thermal ALD on θ-CuAl₂(101) from Cu(dmap)2, in which the co-reactant changes", "Thermal ALD from Cu(dmap)2 and Al(CH3)3, in which the film or its face changes"], "conditions": "Cu(dmap)2 at 10 Pa for 2 s, then Al(CH3)3 at 100 Pa for 10 s, each followed by 5 s in vacuum. Single Al(CH3)3 units are in equilibrium with larger molecules, which are taken to land as such units with no barrier.", "method": {"slab": "The slab was cut from the crystal at rev-vdW-DF2's lattice (a = 6.044, c = 4.870 Å), and is 6.3 Å thick, with its lowest 42% of atoms held and Al and Cu outermost. In rev-vdW-DF2 its surface energy is 20% above that of the lowest face that was tried, (001), at chemical potentials midway between those of the film's equilibria with its two neighbouring solids.", "dft": "Plane-wave PAW DFT in our DFT code. Each adsorbed fragment and each step was calculated alone on a slab about 11 to 14 Å wide. Learned potentials proposed poses and paths, and rev-vdW-DF2 gave the structures and the adsorbates' harmonic vibrations. r²SCAN+rVV10, optB88-vdW and RPBE are single points on those. optB88-vdW is close kin to rev-vdW-DF2, so their agreement shows little. RPBE has no dispersion, and can leave a molecule unbound on those structures, which acts as a false barrier to its landing, so its kinetics means little for bulky precursors.", "network": "The steps were listed by rule: the loss of each ligand, the scissions of small fragments, chosen transfers of H and of ligands, and the ways to volatile products. A step outside that list may be faster. A metal complex or silane that any of our cycles doses is taken only in the pose in which it lands, even where a step makes it on the face. Some have a form that is lower by 0.2 to about 2 eV, so such a step can be far too slow. A larger ligand breaks down only by the one or two routes that a rough search with the learned potential PET-MAD found easiest, and takes H in one order. That choice matters: for one Ru precursor, adding other cycles' carbon fragments cut the growth 7 to 600 times, and the precursor's own deposition thousands of times. The co-reactant by itself runs on all this cycle's steps, which depend on the precursor's ligands, so its own deposit, and whether growth counts as self-limited, can differ greatly between cycles on one face.", "rates": "Harmonic transition-state theory, on the adsorbates' own modes less a saddle's lowest, with those under 50 cm⁻¹ raised to that, and ideal gases with their full entropy. There's no tunnelling, and equivalent paths count once. Diffusion and a molecule's landing in its adsorbed state are assumed to have no barrier. An atom joins or leaves a solid, with no barrier, as a bare adatom. On a flat face a lone one usually lies well above the solid, so the last ligand may leave more easily at a real step or island. A metal atom can also do so with one of the face's O, as at a kink, and in a further run with one halogen. Either can give etching, which may or may not be real. Where DFT's layers of a compound film's own elements, or of Al or Zn, gather into islands, atoms also pass straight between those and the solids, which can speed etching as well as growth, though a step's values are a lone adatom's. Other atoms first have to leave theirs.", "simulation": "Our own mean-field rate equations, with 15 sites a nm² and nothing fitted to measurements, ran from the clean face for up to 100 cycles. Residues can go on building up for thousands, so even a growth that isn't marked as still changing may later fall, or stop. By-products never return, one with a metal, Si or B but no C or H leaves no faster than its vapour pressure in that functional allows (where it isn't also a reactant, and the calculated solids and 100 Pa of O2 can make it up; RPBE's is often many powers of ten above the others', and can give false etching), and the face keeps its structure. In a cycle, residues stay on top and block the face, and a solid that their chemical potentials favour is only noted. The precursor was also run by itself, on the steps that all its cycles on this face share, and once more with its metal's carbides, nitrides, oxides and phosphides free to grow and one atomic layer of the film within reach. Any carbon of its own can also become graphite, with no barrier, in a third such run, and in no other. In those three its own O, and its N except on a nitride, are crowded as its other fragments are. No other solid has a surface of its own, so the model can miss the growth of an oxide that ends a real window. The cycles ended sooner only where they repeated exactly, or were very slow to integrate. Any others are marked as still changing if their deposit varied by over 5% plus 0.005 atoms a nm² in the last 30, unless they swing. A swing's mean can depend on the time steps. The metal and each calculated compound of the film's two elements can grow, with no barrier to nucleation or to mixing, though a bare metal atom reaches a compound only through its pure solid, and one atomic layer of the earlier film can react in each cycle, or in the whole of a reactant's run by itself. Many windows rest on that depth. Bare foreign adatoms that are under 1e-20 a site name no solid, unless the face also holds islands of them, or bare carbon chains.", "crowding": "A fragment's binding weakens as in DFT's layers of it, or of one with the same two or more atoms other than H, and steeply beyond the densest, which a small cell can make too sharp for a large ligand. Any other, and NH3, is raised by the layer's spreading pressure times its van der Waals footprint, and if it's volatile by at most its binding. Any attraction in DFT's layers is left out, unless single atoms gather into islands. A gas with a calculated vapour pressure counts as volatile above 1e-4 Pa, a sharp switch that can itself start or stop the growth. Only this cycle's own layers lend their curves, so another cycle on this face may crowd the same fragment differently. A molecule that may lie on top of the layer takes almost no room, so one that evaporates slowly can pile up past a layer. A metal complex's saddle is raised as its reactants are, and any other by the mean of its two sides. There are no hydrogen bonds between unlike species, so NH3 and H2O are hindered too much. In 5678 of our rev-vdW-DF2 calculations of a fragment or a saddle in a layer of another, made after this rule was chosen, the mean rise was 0.52 eV, and 0.80 eV by this rule, whose mean error was 0.50 eV (77% of the rises' mean size). 40% of those layers were of O, CO, Cl or F, and 75% on pure metals. A full layer can jam, since a step's products need their whole size in it, which can give a false lack of growth. Growth can be very sensitive to those sizes: making one residue 7% smaller cut one cycle's a hundredfold, and giving fragments that differ only in H their own sizes, in place of one, moved some onsets by over 200 K, in several functionals alike. The model also assumes that H crowds only H, that bare metal atoms crowd only each other, that a co-reactant's own O, N, halogen, Si, B, Al or Zn species crowd only each other (but for O beside a halide or oxide precursor), and that all the rest crowd each other. In DFT's layers those groups do crowd each other. The assumption stands in for a real layer's defects and for reactions on top of it, so the groups' amounts can add up to more than a real face holds. One further run has a single group. Where a layer was calculated in two cells, and its lone fragment binds more strongly in the wider one than in the narrower, that gain is left out, as is any smaller repulsion."}, "checks_against_measurements": ["This model missed our pass mark against published processes (70% of each outcome right, and temperatures within 50 K, better than guessing their median and 75% in order). So did an earlier version, whose cases guided its changes. It ran at its own doses, on flat faces, and is fitted to no case, but wasn't built blind to any. Growth counted, self-limited or not, at any temperature that the paper tried, unless one foreign solid stayed favoured. The figures are rev-vdW-DF2's. Its new cases are too few for a pass. Of 6 processes that grew the metal, it grew it in 3, but all of those are just old cases with one more dose. In 6 that grew an oxide or a nitride, it grew no metal, but nothing else either. For 7 precursors, its temperatures of decomposition were a mean 219 K from the published ones (42% of the absolute temperature; +162 K with its sign), or 120 K (23%; +40 K) if their carbon can become graphite, against 85 K for guessing their median. Many of the published ones are only upper bounds, and one is disputed. On the old cases, which are no test of the changes, it grew the metal in 19 of the 24 that did (RPBE in 4, and rev-vdW-DF2 in 2 if every adsorbate crowds every other), and wrongly in 3 of the 11 that didn't. It was off by 78 K (16%; +58 K) in 18 lowest reported temperatures of growth, against 47 K for guessing, and by 267 K (50%; +255 K) in 8 of decomposition, or 126 K (24%; +37 K) with graphite, against 86 K. Temperatures outside 50 to 650 °C count as those ends, and without graphite 9 of the 15 precursors didn't decompose below 650 °C. Most of the processes that grew the metal burn the ligands of Ru, Rh or Ir, and none confirms the model's growth from a chloride, or of a silicide or an aluminide.", "The model also missed our pass mark on published processes for Co, Cu, Ni, Pt, W and four nitrides, with no silicide or aluminide among them. They were listed beforehand, but the model was then changed after runs on closely related cycles, and a few weren't calculated. In rev-vdW-DF2 it grew the metal in 13 of 15 that did (7 if every adsorbate crowds every other, and 4 in RPBE), though two of those were only a Cu precursor's own decomposition. The count stayed at 13 until more of nitrogen's steps were added, which made it 14, but that came after these results had been seen, so the gain is no test. It grew the metal in just 2 of 12 more that had been set aside as poorer tests. It grew a conducting nitride in 2 of 10 that did, and only from 450 °C. Of 28 that gave an oxide, another nitride or nothing, it wrongly grew the conductor in 11 (4 with that crowding), and nothing in 14. With O₂ or O₃ as the only co-reactant, all 12 processes of Co, Cu, Ni and W really gave oxides, but it gave the metal in 7. It was off by a mean 122 K (23% of the absolute temperature; +89 K with its sign) in 11 lowest reported temperatures of growth, most of all on the nitrides, against 79 K for guessing their median. In 11 temperatures of decomposition, many only bounds and none on Cu or Ni, it was off by 264 K (51%; +264 K), or 135 K (26%; +84 K) with graphite, against 66 K. Those figures count as 650 °C the 2 that didn't grow below that, and the 7 that didn't decompose (1 with graphite).", "Against the tabulated enthalpies of 26 whole reactions of 12 precursors (halides, carbonyls and RuO₄), for each molecule of precursor, the mean absolute error was 1.57 eV (47% of the mean size) in rev-vdW-DF2, 1.59 (47%) in r²SCAN+rVV10, 1.94 (57%) in optB88-vdW and 1.76 (52%) in RPBE. Every one was too far uphill in every method, so the methods' spread doesn't show this error. VASP repeated three of them in all but RPBE, and was a further 0.05 to 0.36 eV uphill (2% to 13% of the error). In rev-vdW-DF2, 93 differences between them of over 0.3 eV (5.1 on average) were 15% off, and 95% had the right sign. So rev-vdW-DF2 missed our pass mark (0.5 eV and 15%). For 3 that burn two precursors' ligands, the mean absolute error was 5.53 eV (8.9% of the mean size) in rev-vdW-DF2, 4.46 (7.1%) in r²SCAN+rVV10, 5.67 (9.1%) in optB88-vdW and 4.88 (7.8%) in RPBE. So rev-vdW-DF2 missed our pass mark (the same).", "Against 15 barriers of small molecules on Ru, Rh, Ir and NiAl, derived from measurements (three are those of functionals that match molecular beams, one of them RPBE), the mean absolute error was 0.41 eV (46% of the mean size) in rev-vdW-DF2, 0.50 (55%) in r²SCAN+rVV10, 0.35 (39%) in optB88-vdW and 0.16 (18%) in RPBE. On average rev-vdW-DF2 put the 7 from the gas 0.56 eV (77%) too low, the 5 splittings on the surface 0.29 eV (31%) too low and the 3 recombinations 0.28 eV (22%) too high. In rev-vdW-DF2, 29 differences between them of over 0.2 eV (0.87 on average) were 58% off, and 86% had the right sign. So rev-vdW-DF2 missed our pass mark (0.2 eV and 25%, with differences under 50% off and 85% right in sign). RPBE met it. Trends between faces are barely tested. No measured case had a halogen, a precursor or a large ligand, or was on Mo or a silicide.", "Against 9 binding energies of H, O and small molecules on Ru, Rh and Ir, derived from measurements, the mean absolute error was 0.33 eV (29% of the mean size) in rev-vdW-DF2, 0.49 (43%) in r²SCAN+rVV10, 0.33 (29%) in optB88-vdW and 0.29 (25%) in RPBE. In rev-vdW-DF2, all of them were too strong. RPBE's error is mostly that of NH₃ and two alkanes, which it binds too weakly or not at all. In rev-vdW-DF2, 7 differences between them of over 0.2 eV (0.61 on average) were 25% off, and 100% had the right sign. So rev-vdW-DF2 missed our pass mark (0.2 eV and 25%, with differences under 50% off and 85% right in sign). Trends between faces are barely tested. No measured case had a halogen, a precursor or a large ligand, or was on Mo or a compound."], "this_network": {"fragments": 99, "steps": {"with a saddle": 145, "with no saddle on their lowest proposed path": 2, "with an estimated top": 2}, "layers": 20}, "how_steps_are_given": "Each functional's list is the reaction energy and the barrier (electronic, in eV), and log10 of the rate constant per second at 200, 300 and 400 °C. All are for the bare face, and count from reactants that lie apart, so crowding changes them. A rate is the constant times each reactant's coverage, and a landing's is for one site at its dose's pressure. The bonds and the prefactor are rev-vdW-DF2's, and the prefactor goes with the electronic barrier at 300 °C. The lists of fastest steps rank only scissions, chosen transfers and desorption, and not additions or most other reverse steps, which may be faster.", "cycle": {"simulation": "rev-vdW-DF2's at 250 °C", "outcome": "growth, off the film's composition, with solid Al2O3 favoured; the co-reactant by itself, from the clean face, goes on depositing its own metal", "its last cycle's balance for each Cu atom, to two figures, without traces but with side reactions, which an endless supply of gas can make huge": "Cu(dmap)2(g) + 1.5 Al(CH3)3(g) → 0.97 Cu(s) + 1.5 Al(dmap)(CH3)2(g) + 0.27 Hdmap(g) + 0.27 CH3N(CH3)CH2C(CH3)O(g) + 1.5 CH3(g)", "route": "One closed route along that cycle's net flows, for one unit of Cu. Others run beside it, so its net reaction needn't be the balance.", "net": {"reaction": "Cu(dmap)2(g) + 2 Al(CH3)3(g) → Cu(s) + 2 Al(dmap)(CH3)2(g) + 2 CH3(g)", "electronic energy, and free energy at 200, 300 and 400 °C with each gas at 1 bar, in eV": {"rev-vdW-DF2": [-1.2, -1.73, -1.82, -1.91], "r²SCAN+rVV10": [-1.63, -2.16, -2.25, -2.34], "optB88-vdW": [-1.3, -1.83, -1.92, -2.01], "RPBE": [-0.95, -1.48, -1.57, -1.66]}, "agreement": "The functionals agree on the sign at 300 °C, where they differ by up to 0.68 eV, or 36% of its mean size.", "by_other_methods": {"about": "Enthalpy at 298 K, partly from measurement. The gases and the solid's free atoms are in each method, in Gaussians, with rev-vdW-DF2's vibrations. The atoms condense by their elements' measured enthalpies of sublimation (CRC Handbook, 2000), and a compound forms from its elements in rev-vdW-DF2. It has no spin–orbit coupling, whose lowering of a heavy atom would put deposition further downhill. No rate or simulation uses it. Against the tabulated enthalpies of 12 reductions of gaseous halides and oxides by H₂, the mean absolute error was 0.46 eV (20% of the mean size) in ωB97M-V, 0.55 (23%) in ωB97M(2) and 0.35 (15%) in CCSD(T). So ωB97M-V missed our pass mark (0.5 eV and 15%). On the 26 reactions by which the slabs' methods were checked, the mean absolute error was 0.72 eV (21% of the mean size) in ωB97M-V, 0.85 (25%) in ωB97M(2) and 0.32 (9.4%) in CCSD(T). On the 3 that burn ligands, the mean absolute error was 1.68 eV (2.7% of the mean size) in ωB97M-V, 1.68 (2.7%) in ωB97M(2) and 0.32 (2.1%) in CCSD(T) (on the 1 that gave a value). No scored case had Rh or Ir.", "enthalpy_at_25_°C_eV": {"ωB97M-V": -1.34, "ωB97M(2)": -1.3}}}, "doses": [{"dose": "Cu(dmap)2", "sum": "1/2 Cu9Al4(s) + Cu(dmap)2(g) → 11/2 Cu(s) + 2 Al(dmap)*", "steps": [{"step": "Cu(dmap)2(g) → Cu(dmap)2*", "rev-vdW-DF2": [-4.11, 0.0, 3.7, 3.7, 3.6], "r²SCAN+rVV10": [-4.27, 0.0, 3.7, 3.7, 3.6], "optB88-vdW": [-4.36, 0.0, 3.7, 3.7, 3.6], "RPBE": [-2.34, 0.0, 3.7, 3.7, 3.6]}, {"step": "Cu(dmap)2* → Cu(dmap)* + dmap*, with no saddle by assumption", "note": "Many starts of Cu(dmap)2* fell apart as they relaxed on the learned potential PET-MAD, so the simulation lets it split and rejoin with no saddle, beside any path that has one. DFT didn't test that.", "reaction_energy_eV": {"rev-vdW-DF2": -1.47, "r²SCAN+rVV10": -1.61, "optB88-vdW": -1.38, "RPBE": -1.08}}, {"step": "Cu(dmap)* → Cu* + dmap*", "rev-vdW-DF2": [-0.17, 0.39, 8.9, 9.5, 10.0], "r²SCAN+rVV10": [-0.01, 0.52, 7.4, 8.3, 9.0], "optB88-vdW": [-0.21, 0.35, 9.3, 9.9, 10.3], "RPBE": [-0.08, 0.31, 9.7, 10.2, 10.6], "bonds_at_the_saddle": "Cu–N 2.96 Å", "log10_prefactor": 12.9}, {"step": "1/4 Cu9Al4(s) → 9/4 Cu(s) + Al*", "times": "2", "reaction_energy_eV": {"rev-vdW-DF2": 0.71, "r²SCAN+rVV10": 0.7, "optB88-vdW": 0.69, "RPBE": 0.72}}, {"step": "Al* + dmap* → Al(dmap)*", "times": "2", "rev-vdW-DF2": [-0.37, 0.69, 6.0, 7.3, 8.2], "r²SCAN+rVV10": [-0.49, 0.72, 5.7, 7.0, 8.0], "optB88-vdW": [-0.34, 0.71, 5.9, 7.2, 8.1], "RPBE": [-0.58, 0.37, 9.5, 10.1, 10.6], "bonds_at_the_saddle": "Al–N 3.16 Å", "log10_prefactor": 13.4}, {"step": "Cu* → Cu(s)", "reaction_energy_eV": {"rev-vdW-DF2": 0.0, "r²SCAN+rVV10": 0.02, "optB88-vdW": -0.02, "RPBE": 0.13}}]}, {"dose": "Al(CH3)3", "sum": "9/2 Cu(s) + 2 Al(dmap)* + 2 Al(CH3)3(g) → 1/2 Cu9Al4(s) + 2 Al(dmap)(CH3)2(g) + 2 CH3(g)", "steps": [{"step": "Al(CH3)3(g) → Al(CH3)3*", "times": "2", "rev-vdW-DF2": [-0.87, 0.0, 5.0, 4.9, 4.9], "r²SCAN+rVV10": [-1.08, 0.0, 5.0, 4.9, 4.9], "optB88-vdW": [-0.9, 0.0, 5.0, 4.9, 4.9], "RPBE": [-0.03, 0.0, 0.4, 0.5, 0.7]}, {"step": "Al(CH3)3* → Al(CH3)2* + CH3*, with no saddle by assumption", "times": "2", "note": "Many starts of Al(CH3)3* fell apart as they relaxed on the learned potential PET-MAD, so the simulation lets it split and rejoin with no saddle, beside any path that has one. DFT didn't test that.", "reaction_energy_eV": {"rev-vdW-DF2": -0.31, "r²SCAN+rVV10": -0.38, "optB88-vdW": -0.32, "RPBE": -0.43}}, {"step": "Al(CH3)2* → Al(CH3)* + CH3*", "times": "2", "rev-vdW-DF2": [-0.08, 0.5, 6.3, 7.2, 7.9], "r²SCAN+rVV10": [-0.24, 0.32, 8.2, 8.8, 9.2], "optB88-vdW": [0.03, 0.57, 5.5, 6.6, 7.3], "RPBE": [-0.09, 0.63, 5.0, 6.1, 6.9], "bonds_at_the_saddle": "Al–C 2.56 Å", "log10_prefactor": 11.6}, {"step": "Al(CH3)* → Al* + CH3*", "times": "2", "rev-vdW-DF2": [0.08, 0.76, 3.6, 5.0, 6.0], "r²SCAN+rVV10": [-0.01, 0.9, 2.2, 3.8, 5.0], "optB88-vdW": [0.08, 0.76, 3.7, 5.0, 6.0], "RPBE": [0.22, 0.94, 1.7, 3.4, 4.6], "bonds_at_the_saddle": "Al–C 2.40 Å", "log10_prefactor": 11.7}, {"step": "Al(dmap)* + CH3* → Al(dmap)(CH3)*", "times": "2", "rev-vdW-DF2": [-0.19, 0.76, 3.7, 5.1, 6.1], "r²SCAN+rVV10": [-0.13, 0.95, 1.7, 3.5, 4.7], "optB88-vdW": [-0.29, 0.73, 4.0, 5.3, 6.3], "RPBE": [-0.19, 0.94, 1.8, 3.5, 4.7], "bonds_at_the_saddle": "Al–C 2.60 Å", "log10_prefactor": 11.8}, {"step": "Al(dmap)(CH3)* + CH3* → Al(dmap)(CH3)2*", "times": "2", "rev-vdW-DF2": [0.37, 0.93, 1.8, 3.5, 4.7], "r²SCAN+rVV10": [0.61, 1.19, -1.0, 1.2, 2.8], "optB88-vdW": [0.29, 0.91, 2.0, 3.7, 4.9], "RPBE": [0.32, 0.98, 1.3, 3.1, 4.3], "bonds_at_the_saddle": "Al–C 2.12 Å", "log10_prefactor": 11.7}, {"step": "Al(dmap)(CH3)2* → Al(dmap)(CH3)2(g)", "times": "2", "rev-vdW-DF2": [1.46, 1.46, 3.3, 5.8, 7.5], "r²SCAN+rVV10": [1.68, 1.68, 1.0, 3.9, 5.9], "optB88-vdW": [1.6, 1.6, 1.8, 4.6, 6.5], "RPBE": [0.19, 0.19, 13.0, 13.1, 13.1], "log10_prefactor": 18.6}, {"step": "CH3* → CH3(g)", "times": "2", "rev-vdW-DF2": [2.19, 2.19, -6.5, -2.7, 0.0], "r²SCAN+rVV10": [2.18, 2.18, -6.4, -2.6, 0.1], "optB88-vdW": [2.18, 2.18, -6.4, -2.6, 0.0], "RPBE": [1.79, 1.79, -2.3, 0.8, 2.9], "log10_prefactor": 16.6}, {"step": "9/4 Cu(s) + Al* → 1/4 Cu9Al4(s)", "times": "2", "reaction_energy_eV": {"rev-vdW-DF2": -0.71, "r²SCAN+rVV10": -0.7, "optB88-vdW": -0.69, "RPBE": -0.72}}]}]}, "competing_reactions": {"fastest_steps_of_each_reactant_and_ligand": {"Cu(dmap)2*": [{"step": "Cu(dmap)2* → Cu(dmap)* + dmap*, with no saddle by assumption", "values": "as above"}, {"step": "Cu(dmap)2* → Cu(dmap)* + dmap*", "rev-vdW-DF2": [-1.47, 0.22, 9.9, 10.3, 10.6], "r²SCAN+rVV10": [-1.61, 0.17, 10.4, 10.7, 10.9], "optB88-vdW": [-1.38, 0.21, 9.9, 10.3, 10.6], "RPBE": [-1.08, 0.31, 8.9, 9.5, 9.9], "bonds_at_the_saddle": "Cu–N 2.89 Å", "log10_prefactor": 12.2}, {"step": "Cu(dmap)2* + H* → Cu(dmap)* + Hdmap*", "note": "Its top isn't a converged saddle, but is held where a learned potential's was.", "rev-vdW-DF2": [-0.53, 5.1, 6.5, 7.5], "r²SCAN+rVV10": [-0.58, 0.79, 4.7, 6.1, 7.1], "optB88-vdW": [-0.35, 0.79, 4.7, 6.2, 7.2], "RPBE": [-0.3, 0.79, 4.7, 6.1, 7.1], "log10_prefactor": 13.1}, {"step": "Cu(dmap)2* → Cu(dmap)2(g)", "rev-vdW-DF2": [4.11, 4.11, -24.9, -17.5, -12.3], "r²SCAN+rVV10": [4.27, 4.27, -26.6, -18.9, -13.5], "optB88-vdW": [4.36, 4.36, -27.5, -19.6, -14.1], "RPBE": [2.34, 2.34, -6.1, -1.9, 1.0], "log10_prefactor": 18.7}], "Al(CH3)3*": [{"step": "Al(CH3)3* → Al(CH3)2* + CH3*", "rev-vdW-DF2": [-0.31, 0.02, 12.6, 12.6, 12.7], "r²SCAN+rVV10": [-0.38, 0.01, 12.7, 12.7, 12.7], "optB88-vdW": [-0.32, 0.01, 12.7, 12.7, 12.7], "RPBE": [-0.43, 0.01, 12.7, 12.7, 12.7], "bonds_at_the_saddle": "Al–C 2.79 Å", "log10_prefactor": 12.8}, {"step": "Al(CH3)3* → Al(CH3)3(g)", "rev-vdW-DF2": [0.87, 0.87, 8.7, 10.1, 11.1], "r²SCAN+rVV10": [1.08, 1.08, 6.4, 8.3, 9.5], "optB88-vdW": [0.9, 0.9, 8.4, 9.9, 10.9], "RPBE": [0.03, 0.03, 13.0, 13.1, 13.1], "log10_prefactor": 17.8}], "dmap*": [{"step": "dmap* → CH3CHCH2N(CH3)CH3* + O*", "rev-vdW-DF2": [-0.69, 1.14, 2.2, 4.1, 5.5], "r²SCAN+rVV10": [-0.81, 0.94, 4.3, 5.9, 7.0], "optB88-vdW": [-0.81, 1.12, 2.5, 4.3, 5.7], "RPBE": [-0.42, 1.17, 1.9, 3.9, 5.3], "bonds_at_the_saddle": "C–O 2.32 Å", "log10_prefactor": 14.2}, {"step": "dmap* → CH3N(CH3)CH2C(CH3)O* + H*", "rev-vdW-DF2": [0.7, 1.66, -2.6, 0.2, 2.2], "r²SCAN+rVV10": [0.46, 1.66, -2.6, 0.2, 2.2], "optB88-vdW": [0.79, 1.72, -3.2, -0.3, 1.7], "RPBE": [0.86, 1.67, -2.7, 0.1, 2.1], "bonds_at_the_saddle": "C–H 2.13 Å", "log10_prefactor": 14.8}, {"step": "dmap* → CH3N(CH2)CH2CH(CH3)O* + H*", "rev-vdW-DF2": [0.52, 1.68, -3.5, -0.6, 1.4], "r²SCAN+rVV10": [0.41, 1.48, -1.4, 1.1, 2.9], "optB88-vdW": [0.52, 1.79, -4.6, -1.6, 0.6], "RPBE": [0.57, 1.87, -5.5, -2.3, 0.0], "bonds_at_the_saddle": "C–H 1.64 Å", "log10_prefactor": 14.1}], "CH3*": [{"step": "CH3* → CH2* + H*", "rev-vdW-DF2": [0.57, 1.35, -0.9, 1.4, 3.0], "r²SCAN+rVV10": [0.5, 1.33, -0.6, 1.6, 3.2], "optB88-vdW": [0.6, 1.42, -1.6, 0.8, 2.5], "RPBE": [0.72, 1.47, -2.1, 0.4, 2.2], "bonds_at_the_saddle": "C–H 1.92 Å", "log10_prefactor": 13.3}, {"step": "CH3* → CH3(g)", "values": "as above"}]}, "the_precursor_alone": {"about": "One dose and purge of the precursor on the clean face at 400 °C, in rev-vdW-DF2's simulation.", "gases_given_off_less_taken_up_per_nm2": {"Cu(dmap)2(g)": -28, "Hdmap(g)": 24, "CH3N(CH3)CH2C(CH3)O(g)": 14, "CH3CHCHN(CH3)CH3(g)": 13, "CH3CHCH2(g)": 2.2, "H2(g)": 1.9, "CH3NCH2(g)": 1.7}, "left_on_each_nm2": {"O*": 15, "Cu*": 6.5, "Al(dmap)*": 2.5}, "one_of_its_routes": "1/5 CuAl2(s) + Cu(dmap)2(g) → 2/5 Cu3Al(s) + Hdmap(g) + CH3N(CH3)CH2C(CH3)O(g)", "steps": [{"step": "Cu(dmap)2(g) → Cu(dmap)2*", "values": "as above"}, {"step": "Cu(dmap)2* → Cu(dmap)* + dmap*, with no saddle by assumption", "values": "as above"}, {"step": "Cu(dmap)* → Cu* + dmap*", "values": "as above"}, {"step": "dmap* → CH3N(CH3)CH2C(CH3)O* + H*", "values": "as above"}, {"step": "dmap* + H* → Hdmap*", "rev-vdW-DF2": [0.94, 1.28, 0.6, 2.9, 4.5], "r²SCAN+rVV10": [1.03, 1.44, -1.1, 1.5, 3.3], "optB88-vdW": [1.04, 1.37, -0.4, 2.1, 3.8], "RPBE": [0.78, 1.22, 1.3, 3.5, 5.0], "bonds_at_the_saddle": "O–H 1.38 Å", "log10_prefactor": 14.2}, {"step": "Hdmap* → Hdmap(g)", "rev-vdW-DF2": [1.43, 1.43, 3.9, 6.3, 8.0], "r²SCAN+rVV10": [1.63, 1.63, 1.7, 4.6, 6.5], "optB88-vdW": [1.52, 1.52, 2.9, 5.5, 7.4], "RPBE": [0.16, 0.16, 13.0, 13.1, 13.1], "log10_prefactor": 18.9}, {"step": "CH3N(CH3)CH2C(CH3)O* → CH3N(CH3)CH2C(CH3)O(g)", "rev-vdW-DF2": [2.09, 2.09, -1.0, 2.7, 5.2], "r²SCAN+rVV10": [2.41, 2.41, -4.5, -0.2, 2.8], "optB88-vdW": [2.16, 2.16, -1.9, 2.0, 4.7], "RPBE": [0.48, 0.48, 13.0, 13.1, 13.1], "log10_prefactor": 21.0}, {"step": "Cu* → Cu(s)", "values": "as above"}, {"step": "3/5 CuAl2(s) → 1/5 Cu3Al(s) + Al*", "times": "1/3", "reaction_energy_eV": {"rev-vdW-DF2": 0.17, "r²SCAN+rVV10": 0.07, "optB88-vdW": 0.18, "RPBE": 0.17}}, {"step": "3 Cu(s) + Al* → Cu3Al(s)", "times": "1/3", "reaction_energy_eV": {"rev-vdW-DF2": -0.78, "r²SCAN+rVV10": -0.77, "RPBE": -0.78}}]}, "by_thermodynamics": {"about": "Each reactant's most favourable overall reaction by itself or with the film, whatever its rate, among the calculated solids and this network's gases, by rev-vdW-DF2's free energy at 300 °C.", "Cu(dmap)2": {"reaction": "53/3 CuAl2(s) + Cu(dmap)2(g) → 2/3 Al2O3(s) + 10/3 Al4C3(s) + 56/3 CuAl(s) + 2 AlN(s) + 12 H2(g)", "electronic energy, and free energy at 200, 300 and 400 °C with each gas at 1 bar, in eV": {"rev-vdW-DF2": [-14.65, -22.4, -23.42, -24.47], "r²SCAN+rVV10": [-16.7, -24.45, -25.47, -26.52], "optB88-vdW": [-17.44, -25.18, -26.21, -27.25], "RPBE": [-9.52, -17.27, -18.29, -19.34]}, "agreement": "The functionals agree on the sign at 300 °C, where they differ by up to 7.92 eV, or 34% of its mean size."}, "Al(CH3)3": {"reaction": "3 CuAl2(s) + Al(CH3)3(g) → Al4C3(s) + 3 CuAl(s) + 9/2 H2(g)", "electronic energy, and free energy at 200, 300 and 400 °C with each gas at 1 bar, in eV": {"rev-vdW-DF2": [-0.13, -2.18, -2.44, -2.7], "r²SCAN+rVV10": [-0.29, -2.34, -2.6, -2.87], "optB88-vdW": [-0.52, -2.57, -2.83, -3.1], "RPBE": [1.31, -0.74, -1.0, -1.27]}, "agreement": "The functionals agree on the sign at 300 °C, where they differ by up to 1.83 eV, or 83% of its mean size."}}, "decomposition_in_the_gas": {"method": "Single points in Gaussian bases in our DFT code, on PBE0-D3(BJ) structures, for the single steps that a search with the learned potential OrbMol-v2 found likeliest. Saddles have transition-state theory's rates, and bonds that break without one a ceiling, from rejoining at every collision. The rates are for 10 Pa of the vapour in 100 Pa of N2, and are forward ones alone, so less is lost where the products rejoin. Surfaces, chains and routes of several steps aren't counted, and can be far faster. Against 5 measured rates of silanes' and aluminium alkyls' eliminations at high pressure, the rates were off by a mean factor of 18.1 in ωB97M-V, 19.8 in PBE0-D3(BJ) and 86.0 in r²SCAN-D4. As free-energy barriers, in ωB97M-V, 8 differences between them of over 0.2 eV (0.68 on average) were 29% off, and 100% had the right sign. So ωB97M-V missed our pass mark (tenfold, with differences under 50% off and 85% right in sign). No transition metal's rate was checked, nor the slowing at low pressure. These rates aren't in the simulation.", "Cu(dmap)2": {"fastest_at_400_°C": "Cu(dmap)2 → CuH(dmap) + CH3N(CH3)CH2C(CH3)O", "log10 of the calculated channels' forward rate per second at 200, 300 and 400 °C": {"ωB97M-V": [-3.4, -0.4, 1.7], "PBE0-D3(BJ)": [-2.5, 0.4, 2.4], "r²SCAN-D4": [-1.3, 1.3, 3.2], "ωB97M(2)": [-3.2, -0.2, 1.9]}}, "Al(CH3)3": {"fastest_at_400_°C": "Al(CH3)3 → Al(CH3)2 + CH3", "log10 of a ceiling on the calculated channels' forward rate per second at 200, 300 and 400 °C": {"ωB97M-V": [-21.6, -14.8, -9.9], "PBE0-D3(BJ)": [-18.9, -12.6, -8.1], "r²SCAN-D4": [-17.6, -11.4, -7.1], "ωB97M(2)": [-21.1, -14.3, -9.6], "CCSD(T)": [-20.3, -13.7, -9.0]}}}}, "simulated_growth": {"about": "Simulated every 25 °C. Growth is the metal's atoms a nm² in the last cycle, and counts from 0.15. It's unlimited, as in chemical vapour deposition, if it's over 30 or if a dose of the precursor by itself still deposits over a quarter as much after 200 to 1,900 s of it, on the shared steps, which lack any traps or routes that this cycle's add. That deposit may then still be changing, by tenfold or more. What one reactant deposits otherwise is named at about that share, and etching is a net loss of the metal. Such rates assume an endless supply of gas. Self-limited growth needn't be saturated, since the cycle may clear the residues that stop a reactant by itself. A window is where growth is self-limited, the metal's share of the deposit is within 9 at.% of the film's, the precursor doesn't go on depositing with its residues, and no foreign solid is named. One is named only if it's favoured at the end of every dose (in unlimited growth, of the precursor's), among the elements and the incomplete set of compounds, nearly all binary, that were calculated. The face also has to hold over one atom a nm² of each of its foreign elements, even if only in whole ligands, so a solid may be favoured within a window too. Of several, the one that gains most for each of its atoms is named, though another may be more stable. Wherever growth passed those tests as self-limited, up to five cycles were also run with the precursor's dose 100 times as long, and likewise with that of any co-reactant with Al or Zn. The precursor's part of a deposit is its metal, and that co-reactant's is all the rest. Unless that part was then under 4.5 atoms a nm², or under 7.5 times the usual growth, whole runs followed with the dose 10 and 100 times as long, and one that swings gives its mean. A rise from one length to the next is steep if each usual dose's length adds over 0.15 atoms a nm², and over a quarter of the usual growth. Growth doesn't count as self-limited where that part passes 45 atoms a nm² (80 for the precursor on a metal, with a co-reactant of Si or B, or with one of Al or Zn where the precursor alone deposits under 0.15) with or after a steep rise, even if it then levels off. Where the hundredfold dose gave under 45, but over 13.5 and over 22.5 times the usual growth, a dose 1,000 times as long was run too, which counts only if its own rise is steep. All those runs start from the clean face, which a longer dose can poison sooner, so a rise can be missed. The amounts are given up to 400 °C, and not for the further runs. All four functionals put every checked deposition from a halide, a carbonyl or RuO4 too far uphill, by about half of its enthalpy's mean size, so a lack of growth, or etching, may be false even where they agree.", "doubt": "As the precursor lands, a ligand already lets go of much of its hold on the metal, so its binding includes that, and its first barriers aren't those of the whole molecule. Whether a search finds such a form is partly chance, and can make similar precursors' binding differ by over 2 eV. The precursor's carbon has no sink in the model's main runs, so any that stays shuts the face, and limits the growth by assumption. A lack of deposition by the precursor alone, or a window's upper end, is therefore no sign that it's stable. In the other limit, if its carbon can also become graphite with no barrier, which may be too easy, the precursor alone still stops up to 650 °C in rev-vdW-DF2. Other residues, or fragments that don't reach bare C, can still shut the face, so that is no sign of stability either. Near or below the simulated amounts of Cu*, dmap* and O*, DFT's layers rebuild the face or react, so their saturation is unsure, and a real face may go on reacting.", "rev-vdW-DF2": {"outcomes": {"50 to 125 °C": "no growth of CuAl2, with solid C favoured", "150 °C": "no growth of CuAl2", "175 to 225 °C": "no growth of CuAl2; the co-reactant by itself, from the clean face, goes on depositing its own metal", "250 °C": "growth, off the film's composition, with solid Al2O3 favoured; the co-reactant by itself, from the clean face, goes on depositing its own metal", "275 to 350 °C": "no growth of CuAl2, with solid Al2O3 favoured; the co-reactant by itself, from the clean face, goes on depositing its own metal", "375 to 450 °C": "the cycles deposit an excess of the co-reactant's metal, with solid Al2O3 favoured; the co-reactant by itself, from the clean face, goes on depositing its own metal", "475 to 525 °C": "the cycles deposit an excess of the co-reactant's metal, off the film's composition, with solid C favoured; the co-reactant by itself, from the clean face, goes on depositing its own metal", "550 to 625 °C": "the cycles deposit an excess of the co-reactant's metal, off the film's composition, with solid C favoured; a dose converts or removes nearly all of the main solid within reach, so the amounts may depend on that assumed depth; the co-reactant by itself, from the clean face, goes on depositing its own metal", "650 °C": "unlimited growth, off the film's composition, with solid Al2O3 favoured; a dose converts or removes nearly all of the main solid within reach, so the amounts may depend on that assumed depth; the co-reactant by itself, from the clean face, goes on depositing its own metal"}, "°C": [100, 150, 200, 250, 300, 350, 400], "Cu in a cycle": [0.0069, 0.069, 0.13, 0.16, 0.11, 0, 0], "Al in a cycle": [0, 0, 0, 0, 0.062, 0.36, 3.7], "Cu from the precursor alone, with no sink for its carbon": [0, 0.012, 0.027, 0.027, 0.024, 0.013, 0.027], "Cu from the precursor alone, if its residues can form solids, and its carbon graphite, with no barrier": [0, 0.012, 0.027, 0.028, 0.026, 0.014, 0.0084], "atoms from Al(CH3)3 alone, in one dose after a long exposure of the clean face": [0, 0.047, 0.86, 10, 70, 330, 1100], "still_changing_in_the_last_cycle": "150, 200 to 325 and 450 to 475 °C", "earlier_cycles_that_did_grow_where_the_last_doesn't,_if_ten_or_more": {"150 °C": 49, "175 °C": 16, "200 °C": 75, "225 °C": 73, "275 °C": 94, "300 °C": 75, "325 °C": 63, "350 °C": 17}, "C left in broken ligands by its first dose": [0.4, 1.0, 1.1, 0.012, 0.0088, 0.02, 0.034], "at_225_°C_where_the_cycles_give_no_growth": {"left_on_each_nm2": {"O*": 15, "Cu*": 6.5}, "most_limiting_step": "dmap* → CH3N(CH3)CH2C(CH3)O* + H*, in the dose and purge of Cu(dmap)2. Its barrier on the bare face is 1.66 eV. Made ten times faster both ways, it raises the growth a few cycles later from 0.12 to 0.68, the most of 9 tried that pile up no residue. Over the last 20 of 200 more cycles the mean growth is 0.25 with that haste, and 0.068 without."}}, "r²SCAN+rVV10": {"outcomes": {"50 °C": "no growth of CuAl2, with solid Al2O3 favoured", "75 to 125 °C": "no growth of CuAl2, with solid C favoured", "150 to 225 °C": "growth, off the film's composition, with solid C favoured; the co-reactant by itself, from the clean face, goes on depositing its own metal", "250 to 425 °C": "no growth of CuAl2, with solid C favoured; the co-reactant by itself, from the clean face, goes on depositing its own metal", "450 to 525 °C": "the cycles deposit an excess of the co-reactant's metal, with solid Al2O3 favoured; the co-reactant by itself, from the clean face, goes on depositing its own metal", "550 to 625 °C": "the cycles deposit an excess of the co-reactant's metal, with solid C favoured; the co-reactant by itself, from the clean face, goes on depositing its own metal", "650 °C": "the cycles deposit an excess of the co-reactant's metal, off the film's composition, with solid C favoured; the co-reactant by itself, from the clean face, goes on depositing its own metal"}, "°C": [100, 150, 200, 250, 300, 350, 400], "Cu in a cycle": [0.039, 0.17, 0.54, 0, 0, 0, 0], "Al in a cycle": [0, 0, 0, 0, 0, 0, 0], "Cu from the precursor alone, with no sink for its carbon": [0, 0.025, 0, 0, 0, 0, 0], "Cu from the precursor alone, if its residues can form solids, and its carbon graphite, with no barrier": [0, 0.025, 0, 0, 0, 0, 0], "atoms from Al(CH3)3 alone, in one dose after a long exposure of the clean face": [0.011, 0.52, 10, 110, 770, 4000, 16000], "still_changing_in_the_last_cycle": "100 and 450 °C", "earlier_cycles_that_did_grow_where_the_last_doesn't,_if_ten_or_more": {"75 °C": 11, "100 °C": 18, "125 °C": 15}, "C left in broken ligands by its first dose": [0.65, 1.4, 2.4, 0.33, 0, 0.0056, 0.0093], "at_125_°C_where_the_cycles_give_no_growth": {"left_on_each_nm2": {"O*": 12, "Cu*": 6.5, "N(CH3)2*": 0.83, "Al(CH3)*": 0.075}, "most_limiting_step": "CH3* → CH3(g), in the dose and purge of Al(CH3)3. Its barrier on the bare face is 2.18 eV. Made ten times faster both ways, it raises the growth a few cycles later from 0.069 to 0.18, the most of 9 tried that pile up no residue. Over the last 20 of 200 more cycles the mean growth is 0.18 with that haste, and 0.07 without."}}, "optB88-vdW": {"outcomes": {"50 °C": "no growth of CuAl2, with solid Al2O3 favoured", "75 to 125 °C": "no growth of CuAl2, with solid C favoured", "150 °C": "self-limited growth, off the film's composition, with solid C favoured", "175 to 200 °C": "no growth of CuAl2", "225 °C": "growth, off the film's composition; the co-reactant by itself, from the clean face, goes on depositing its own metal", "250 to 275 °C": "growth, off the film's composition, with solid C favoured; the co-reactant by itself, from the clean face, goes on depositing its own metal", "300 °C": "growth, off the film's composition, with solid Al2O3 favoured; the co-reactant by itself, from the clean face, goes on depositing its own metal", "325 °C": "growth, off the film's composition, with solid C favoured; a dose converts or removes nearly all of the main solid within reach, so the amounts may depend on that assumed depth; the co-reactant by itself, from the clean face, goes on depositing its own metal", "350 °C": "growth, off the film's composition, with solid C favoured; the co-reactant by itself, from the clean face, goes on depositing its own metal", "375 °C": "growth, with solid C favoured; the co-reactant by itself, from the clean face, goes on depositing its own metal", "400 to 450 °C": "growth, off the film's composition, with solid C favoured; the co-reactant by itself, from the clean face, goes on depositing its own metal", "475 to 575 °C": "the cycles deposit an excess of the co-reactant's metal, off the film's composition, with solid C favoured; the co-reactant by itself, from the clean face, goes on depositing its own metal", "600 to 650 °C": "the cycles deposit an excess of the co-reactant's metal, off the film's composition, with solid C favoured; a dose converts or removes nearly all of the main solid within reach, so the amounts may depend on that assumed depth; the co-reactant by itself, from the clean face, goes on depositing its own metal"}, "°C": [100, 150, 200, 250, 300, 350, 400], "Cu in a cycle": [0, 0.78, 0.12, 0.4, 0.85, 1.3, 0.5], "Al in a cycle": [0, 0, 0, 0.0059, 0.11, 0.63, 2.5], "Cu from the precursor alone, with no sink for its carbon": [0, 0.03, 0.063, 0.026, 0.016, 0.028, 0.016], "Cu from the precursor alone, if its residues can form solids, and its carbon graphite, with no barrier": [0, 0.03, 0.063, 0.027, 0.016, 0.015, 0.0085], "atoms from Al(CH3)3 alone, in one dose after a long exposure of the clean face": [0, 0, 0.11, 1.4, 11, 58, 240], "still_changing_in_the_last_cycle": "150 to 175, 225 to 275 and 375 to 475 °C", "earlier_cycles_that_did_grow_where_the_last_doesn't,_if_ten_or_more": {"175 °C": 59, "200 °C": 27}, "C left in broken ligands by its first dose": [0, 4.8, 4.0, 0.026, 0, 0.015, 0.031], "at_125_°C_where_the_cycles_give_no_growth": {"left_on_each_nm2": {"O*": 5.0, "Al(dmap)*": 2.5, "Cu*": 2.5, "dmap*": 2.1}, "most_limiting_step": "dmap* → CH3N(CH3)CH2C(CH3)O* + H*, in the dose and purge of Cu(dmap)2. Its barrier on the bare face is 1.72 eV. Made ten times faster both ways, it raises the growth a few cycles later from 0.015 to 0.06, the most of 1 tried that pile up no residue. Over the last 20 of 200 more cycles the mean growth is 0.043 with that haste, and 0.0086 without."}}, "RPBE": {"outcomes": {"50 to 75 °C": "no growth of CuAl2, with solid Al2O3 favoured", "100 °C": "self-limited growth, off the film's composition, with solid C favoured", "125 to 225 °C": "no growth of CuAl2, with solid Al2O3 favoured", "250 to 275 °C": "no growth of CuAl2, with solid C favoured", "300 to 325 °C": "no growth of CuAl2, with solid C favoured; the co-reactant by itself, from the clean face, goes on depositing its own metal", "350 to 400 °C": "the cycles deposit an excess of the co-reactant's metal, with solid Al2O3 favoured; the co-reactant by itself, from the clean face, goes on depositing its own metal", "425 to 475 °C": "no growth of CuAl2, with solid Al2O3 favoured; the co-reactant by itself, from the clean face, goes on depositing its own metal", "500 to 650 °C": "the cycles deposit an excess of the co-reactant's metal, with solid Al2O3 favoured; the co-reactant by itself, from the clean face, goes on depositing its own metal"}, "°C": [100, 150, 200, 250, 300, 350, 400], "Cu in a cycle": [0.29, 0.0069, 0.029, 0, 0, 0, 0], "Al in a cycle": [-0.0086, 0, 0.013, 0, 0, 3.3, 21], "Cu from the precursor alone, with no sink for its carbon": [0.029, 0, 0, 0, 0, 0, 0], "Cu from the precursor alone, if its residues can form solids, and its carbon graphite, with no barrier": [0.023, 0, 0, 0, 0, 0, 0], "atoms from Al(CH3)3 alone, in one dose after a long exposure of the clean face": [0, 0, 0, 0.012, 0.32, 3.7, 30], "still_changing_in_the_last_cycle": "125, 225 and 425 to 475 °C", "earlier_cycles_that_did_grow_where_the_last_doesn't,_if_ten_or_more": {"125 °C": 14, "150 °C": 15, "175 °C": 12, "200 °C": 11}, "C left in broken ligands by its first dose": [0.006, 0.0095, 0.015, 0, 0, 0, 0], "at_75_°C_where_the_cycles_give_no_growth": {"left_on_each_nm2": {"Al(dmap)*": 2.5, "O*": 2.4, "Cu*": 2.2, "Cu(dmap)*": 2.0}, "most_limiting_step": "None was confirmed. Making dmap* → CH3CHCH2N(CH3)CH3* + O* ten times faster both ways raises the growth a few cycles later from 0.0032 to 0.26, the most of 1 tried that pile up no residue, but that gain fades. Over the last 20 of 200 more cycles the mean growth is 0.0002 with that haste, and 0.0018 without. No other step was followed so long."}}, "rev-vdW-DF2, if every adsorbate crowds every other": {"50 to 150 °C": "no growth of CuAl2, with solid Al2O3 favoured", "175 to 200 °C": "no growth of CuAl2, with solid C favoured", "225 to 275 °C": "no growth of CuAl2, with solid Al2O3 favoured", "300 to 650 °C": "no growth of CuAl2, with solid Al2O3 favoured; the co-reactant by itself, from the clean face, goes on depositing its own metal"}}, "one_simulated_cycle": {"about": "Cycle 100 of rev-vdW-DF2's simulation at 250 °C, on each nm². Only the largest amounts are given.", "doses": [{"dose": "Cu(dmap)2", "gases_given_off_less_taken_up": {"Cu(dmap)2(g)": -0.16, "Hdmap(g)": 0.043, "CH3N(CH3)CH2C(CH3)O(g)": 0.043}, "left_after_its_purge": {"O*": 15, "Cu*": 6.5, "Al(dmap)*": 0.23}, "change_in_solids": {"Cu(s)": 0.79, "Cu3Al(s)": -0.13, "Cu9Al4(s)": -0.026}}, {"dose": "Al(CH3)3", "gases_given_off_less_taken_up": {"CH3(g)": 0.24, "Al(CH3)3(g)": -0.24, "Al(dmap)(CH3)2(g)": 0.23}, "left_after_its_purge": {"O*": 15, "Cu*": 6.5}, "change_in_solids": {"Cu(s)": -0.63, "Cu3Al(s)": 0.13, "Cu9Al4(s)": 0.026}}]}, "simulated_window_up_to_400_°C": {"rev-vdW-DF2": "none", "r²SCAN+rVV10": "none", "optB88-vdW": "none", "RPBE": "none", "agreement": "No functional has one.", "rev-vdW-DF2, if every adsorbate crowds every other": "none", "self-limited growth, without the window's other conditions": {"rev-vdW-DF2": "none", "r²SCAN+rVV10": "none", "optB88-vdW": "150 °C", "RPBE": "100 °C"}}}